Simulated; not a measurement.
{"formula": "Ni2PdB", "space_group": "Cmcm", "property": "electric field gradients and quadrupole couplings", "method": {"name": "r²SCAN", "program": "our DFT code", "known_error": "In our tests on 74 crystals, 83 quadrupole couplings of various elements lay typically 10% from the measured ones, and within 25% four times in five, though small ones can be far off."}, "notes": ["The gradients are for atoms at rest. Vzz is the tensor's principal value of largest size. A coupling is the size of eQVzz/h, for the isotope's tabulated quadrupole moment Q (Stone, IAEA, INDC(NDS)-0833, 2021).", "The gradient at Pd is what is left of large parts that cancel. In our repeats of gradients over 0.3 × 10²¹ V/m² that passed our other checks, our DFT code's and VASP's sizes differed by over a quarter at 3 of 36 sites of Pd and 12 of 55 of Pt.", "The gradient at Ni is less sure than the known error says. In our repeats of gradients over 0.3 × 10²¹ V/m² that passed our other checks, our DFT code's and VASP's sizes differed by over a quarter at 17 of 48 sites of Ni and 12 of 44 of Ir, against 4% of all others."], "caution": "Some of these results are doubtful; see the notes after them.", "structure": {"cell": {"a": 2.962, "b": 8.32, "c": 6.663}, "sites": [["Ni", "8f", 0, 0.1468, 0.0657], ["Pd", "4c", 0, 0.4311, 0.25], ["B", "4c", 0, 0.7249, 0.25]], "relaxed_in": "r²SCAN", "starting_structure": "a calculated one from the Alexandria database"}, "values": {"sites": {"Ni": {"Vzz_1e21_V_per_m2": -2.91, "asymmetry": 0.02, "isotope": "61Ni", "quadrupole_coupling_size_MHz": 11.4, "highest_NQR_line_MHz": 5.71}, "Pd": {"Vzz_1e21_V_per_m2": -1.12, "asymmetry": 0.46, "isotope": "105Pd", "quadrupole_coupling_size_MHz": 17.8, "highest_NQR_line_MHz": 5.15}, "B": {"Vzz_1e21_V_per_m2": 0.47, "asymmetry": 0.87, "Vzz_axis": "along b", "isotope": "11B", "quadrupole_coupling_size_MHz": 0.464, "highest_NQR_line_MHz": 0.259}}}, "ground_state": {"method": "r²SCAN", "program": "our DFT code", "energy_above_hull_meV_per_atom": 49, "magnetic_order": "none"}, "notes_on_the_results": {"notes": ["By Löwdin's projections, B's p orbital along the axis of Vzz holds 0.92 electrons, and the two across it 0.92 each on average. These counts move charge from anions to cations, so they compare only between sites with like neighbours, and to about 0.03 electron. In our tests an imbalance of under 0.2 electron followed the gradient poorly.", "At Ni and Pd, a coarser mesh of k-points may change the gradient by up to a quarter, or by 0.04 × 10²¹ V/m² where it is small.", "Where the asymmetry is near 1, Vzz's sign and axis say little."]}, "run_times": {"this_property": ["Our DFT code, r²SCAN single point with electric field gradients, 2 runs (8 atoms): 16 s (2,304 k-points) and 25 s (4,800 k-points) on 16 vCPUs (AMD EPYC).", "Our DFT code, r²SCAN single point (8 atoms, 1,080 k-points): 41 s on 4 vCPUs (AMD EPYC).", "Together these used 14 vCPU-minutes."]}}